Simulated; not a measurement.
{"formula": "HoCrO4", "space_group": "I4_122", "property": "Bader charges", "method": {"name": "r²SCAN+U (U = 1 eV on Cr), with Bader's analysis of the density", "program": "our DFT code", "known_error": "In our tests on ten compounds of lanthanides with 4f in the core, our DFT code's charge on the lanthanide was 0.03 to 0.08 e higher than VASP's, and no other element's differed by more."}, "notes": ["A Bader charge is not an oxidation state: in a salt it's usually smaller, and in an alloy it also counts how the atoms share the space.", "Our own script averages the atoms' charges, and gives any maximum of the density on a bond between two like atoms of a non-metal or metalloid to those atoms.", "The remaining notes are on the crystal's structure and ground state.", "Ho is calculated as trivalent, with its 4f electrons held in the core, so their moment and levels are left out. Its PAW file is pslibrary's, regenerated with an added f projector that was set by agreement with VASP.", "r²SCAN+U can choose the wrong magnetic order, or give one to a crystal that really has none.", "With a U, an order of the d orbitals can distort a crystal far more than it really does."], "values": {"mean_charges_e": {"Ho": 2.27, "Cr": 2.11, "O": -1.1}, "mean_basin_volumes_Å3": {"Ho": 12.5, "Cr": 7.6, "O": 14.4}}, "structure": {"cell": {"a": 7.074, "c": 6.211}, "sites": [["Ho", "4a", 0, 0, 0], ["Cr", "4b", 0, 0, 0.5], ["O", "16g", 0.0049, 0.6835, 0.925]], "relaxed_in": "r²SCAN+U (U = 1 eV on Cr)", "starting_structure": "a measured one from the Crystallography Open Database"}, "ground_state": {"method": "r²SCAN+U", "program": "our DFT code", "energy_above_hull_meV_per_atom": 0, "magnetic_order_without_4f_moments": "ferromagnetic"}, "notes_on_the_results": {"notes": ["The remaining notes are on the crystal's structure and ground state.", "The crystal's structure is within 0.1 Å of space group I4_1/amd.", "The crystal's relaxation began in space group I4_1/amd with 12 atoms in the primitive cell, and didn't keep that symmetry.", "In our tests on oxides of tetravalent or pentavalent Cr, so narrow a gap in r²SCAN with a U was typically a quarter of HSE06's. So it may be several times too narrow, though the only one that we could set against measurement was too wide."]}, "run_times": {"this_property": ["Our DFT code, r²SCAN+U single point with Bader charges (12 atoms, 256 k-points, spin-polarised): 61 s on 4 vCPUs (AMD EPYC)."]}}